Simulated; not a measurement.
{"formula": "Fe3Rh", "space_group": "Immm", "property": "plasma frequency and Fermi velocity", "method": {"name": "r²SCAN", "program": "The DFT code and BoltzTraP2 26.3.1", "known_error": "In our tests on 28 metals, its plasma frequencies missed the measured ones by 13% in the median and were mostly too high, most of all in the magnets Fe and FeSn, at 1.7 and 2.6 times the measured."}, "notes": ["BoltzTraP2 interpolated the bands from 639 irreducible k-points. The sums over the Fermi surface are at 300 K, without spin–orbit coupling. The plasma frequency is Drude's, unscreened. All electrons are taken to have one mean free path λ, which isn't calculated. Correlations that make electrons heavier are left out.", "These are the figures of the magnetic order that is given, and can change much with that order.", "The remaining notes are on the crystal's structure and ground state.", "r²SCAN puts the magnetic metals Cr, Fe and Co too low in energy beside many of their compounds, so one that has been made can seem unstable, most of all where that element is among its competing phases.", "r²SCAN can give a metal moments that are too large, or that the real one lacks, and can choose the wrong order."], "caution": "The crystal's structure or ground state is in some doubt; see the notes after the results.", "values": {"plasma_frequency_eV": 5.76, "rms_fermi_velocity_1e5_m_per_s": 6.53, "resistivity_times_mean_free_path_1e-16_ohm_m2": 11.7, "lowest_plasma_frequency_eV": 5.5, "highest_plasma_frequency_eV": 5.9, "resistivity_times_mean_free_path_along_best_axis_1e-16_ohm_m2": 11.1, "resistivity_times_mean_free_path_along_worst_axis_1e-16_ohm_m2": 12.0, "spin_polarisation_of_current_percent": 60}, "structure": {"cell": {"a": 2.923, "b": 4.146, "c": 8.329}, "sites": [["Fe", "2a", 0, 0, 0], ["Fe", "4j", 0.5, 0, 0.2477], ["Rh", "2c", 0.5, 0.5, 0]], "relaxed_in": "r²SCAN", "starting_structure": "a calculated one from the Alexandria database"}, "ground_state": {"method": "r²SCAN", "program": "dft", "energy_above_hull_meV_per_atom": 17, "magnetic_order": "ferromagnetic"}, "notes_on_the_results": {"notes": ["The plasma frequency is 5.90 eV along c, 5.88 along b and 5.50 along a, with a root mean square of 5.76.", "The resistivity times λ is 11.1 × 10⁻¹⁶ Ω m² along c, 11.8 along a and 12.0 along b, with a harmonic mean of 11.7.", "The mean plasma frequency is 5.15 eV for the majority spin and 2.58 eV for the minority spin, which add in squares. In these sums the two spins have 0.12 and 0.25 states per eV and atom, with root-mean-square velocities of 10.3 and 3.55 × 10⁵ m/s. With one relaxation time, the current's spin polarisation is 60%, in favour of the majority spin.", "The remaining notes are on the crystal's structure and ground state.", "The crystal lies 17 meV per atom above another structure of this formula, one from Alexandria in space group P4/mmm.", "The ground state leaves out spin–orbit coupling, which is strong on Rh, and can change or remove the moments, and with them the order and any gap."]}, "run_times": {"this_property": ["r²SCAN single point with band energies, 3 runs (4 atoms, 4,096 k-points, spin-polarised): from 14 s (bands at 249 k-points) to 28 s (bands at 639 k-points) on 16 vCPUs, summing to 69 s.", "BoltzTraP2, band interpolation and Boltzmann transport, 2 runs (4 atoms, 9 bands): 12 s (249 irreducible k-points) and 14 s (639 irreducible k-points) on 4 vCPUs (AMD EPYC).", "Together these used 20 vCPU-minutes."]}}